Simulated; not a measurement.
{"formula": "HgTe", "space_group": "P3_221", "property": "piezoelectric response", "method": {"name": "r²SCAN+rVV10, from the Berry phases and stresses of strained cells, the Born charges and the vibrations at Γ, at 0 K, with the response to a field in r²SCAN", "program": "dft", "known_error": "In our tests of r²SCAN on three crystals like wurtzite, d₃₃ was 2 to 20% from the measured one, and a soft crystal's coefficients, or those whose electrons' and atoms' parts largely cancel, can be much further off."}, "notes": ["The coefficients are the independent ones of one domain, in Voigt's notation, with x along a and y in the plane of a and b. e is for a held strain, and d for a free crystal.", "The values leave out spin–orbit coupling.", "The remaining notes are on the crystal's structure and ground state.", "Without spin–orbit coupling, a narrow gap in r²SCAN+rVV10 of a compound of Sb, Te, Hg or Tl can be too wide as well as too narrow."], "structure": {"cell": {"a": 4.558, "c": 10.285}, "sites": [["Hg", "3a", 0.3372, 0, "2/3"], ["Te", "3b", 0.4695, 0, "1/6"]], "relaxed_in": "r²SCAN+rVV10", "starting_structure": "a calculated one from the Materials Project"}, "values": {"largest_longitudinal_e_C_per_m2": 0.42, "largest_longitudinal_d_pC_per_N": 39.0, "largest_shear_d_pC_per_N": 97.5, "size_of_hydrostatic_d_pC_per_N": 0.0, "largest_longitudinal_g_mV_m_per_N": 112, "largest_thickness_coupling_k2_percent": 1.6, "largest_shear_thickness_coupling_k2_percent": 16.1, "largest_clamped_film_e31f_C_per_m2": 1.26, "largest_harvesting_figure_GPa": 6.1, "e_C_per_m2": {"e11": 0.42, "e14": -0.78}, "d_pC_per_N": {"d11": 39.0, "d14": -81.9}, "elastic_constants_GPa": {"C11": 43.3, "C12": 11.6, "C13": 20.5, "C33": 50.9, "C44": 19.0, "C14": 10.0}}, "ground_state": {"method": "r²SCAN+rVV10", "program": "dft", "energy_above_hull_meV_per_atom": 9, "magnetic_order": "none"}, "notes_on_the_results": {"notes": ["The longitudinal e is largest in size along a, at +0.42 C/m². Of that, +0.17 comes from the electrons with the atoms held, and +0.25 from the atoms' shifts, to which the vibration at 69 cm⁻¹ (90% Te, by kinetic energy) gives +0.25.", "A plate's most nearly longitudinal thickness vibration has a coupling k² of up to 1.6%, with the plate's normal along a. Along it, the static permittivity with the cell held is 28.3, and the stiffness against stretching is 43 GPa. A shear thickness vibration's k² is up to 16.1%, with the normal along (x, y, z) = (0.00, −0.83, 0.55).", "In a film that its substrate holds in the plane, the transverse coefficient e₃₁,f, which is the charge on its faces for a stretch in the plane, is up to 1.26 C/m² in size, with the film's normal along (x, y, z) = (0.60, 0.76, 0.25). The harvesting figure e₃₁,f²/ε is up to 6.1 GPa, with the normal along a, where the film's relative permittivity is 28.8.", "In size, the largest longitudinal d is 39.0 pC/N, along a. The largest voltage coefficient g of a plate with electrodes on its faces, which is d over the free crystal's permittivity, both along its normal, is 112 mV m/N, along a. The largest shear coefficient of any cut is 97.5 pC/N in size, with the field along (x, y, z) = (0.00, 0.93, 0.37), and the shear in the plane normal to the field. The crystal isn't polar, so an equal pressure on all sides gives no polarisation.", "The remaining notes are on the crystal's structure and ground state.", "The crystal lies 9 meV per atom above another structure of this formula, a measured one (COD 1537778) in space group F-43m."]}, "run_times": {"this_property": ["r²SCAN+rVV10 finite-difference Γ-point phonons with their ground state (6 atoms, 144 k-points): 5.1 min on 16 vCPUs (AMD EPYC).", "r²SCAN DFPT permittivity and Born charges with their ground state (6 atoms, 144 k-points, 1,600-point k-mesh for the field's response in a reduced basis): 14 min on 16 vCPUs (Intel Xeon).", "r²SCAN+rVV10 single point with Berry-phase polarisation (6 atoms, 500 k-points): 91 s on 4 vCPUs (Intel Xeon).", "r²SCAN+rVV10 single point with Berry-phase polarisation, 4 runs (6 atoms, 500 k-points): 20 to 60 s each on 16 vCPUs, summing to 2.3 min.", "Together these used 5.7 vCPU-hours."]}}